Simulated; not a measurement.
{"formula": "NaP15", "space_group": "P-1", "property": "Bader charges", "method": {"name": "r²SCAN+rVV10, with Bader's analysis of the density", "program": "our DFT code", "known_error": "In our tests on over 100 crystals, our DFT code's and VASP's mean charges of an element differed by 0.01 e in the median, and by about 0.3 e at most, in perchlorates, where our DFT code's match a calculation with all the electrons."}, "notes": ["Sites are numbered by element in the order of the structure's list, and are given only where an element's atoms differ by 0.05 e or more.", "A Bader charge is not an oxidation state: in a salt it's usually smaller, and in an alloy it also counts how the atoms share the space.", "Our own script averages the atoms' charges, and gives any maximum of the density on a bond between two like atoms of a non-metal or metalloid to those atoms.", "The remaining notes are on the crystal's structure and ground state.", "The gap in r²SCAN+rVV10 is typically 20 to 30% too narrow, by our tests."], "structure": {"cell": {"a": 6.965, "b": 9.101, "c": 11.546, "alpha": 92.58, "beta": 100.03, "gamma": 106.96}, "sites": [["Na", "2i", 0.2109, 0.2113, 0.4985], ["P", "2i", 0.0122, 0.3392, 0.9037], ["P", "2i", 0.0221, 0.4446, 0.3361], ["P", "2i", 0.0193, 0.9013, 0.1614], ["P", "2i", 0.1073, 0.9133, 0.3515], ["P", "2i", 0.1054, 0.758, 0.7959], ["P", "2i", 0.2147, 0.5945, 0.2312], ["P", "2i", 0.2582, 0.4796, 0.6703], ["P", "2i", 0.2859, 0.8635, 0.6662], ["P", "2i", 0.3074, 0.9883, 0.0942], ["P", "2i", 0.3119, 0.4533, 0.8631], ["P", "2i", 0.3382, 0.6885, 0.9326], ["P", "2i", 0.3487, 0.8082, 0.3556], ["P", "2i", 0.3765, 0.2377, 0.1354], ["P", "2i", 0.4656, 0.0804, 0.7726], ["P", "2i", 0.4937, 0.7152, 0.6716]], "relaxed_in": "r²SCAN+rVV10", "starting_structure": "a calculated one from the Materials Project"}, "values": {"mean_charges_e": {"Na": 0.86, "P": -0.06}, "charges_of_unlike_sites_e": {"P1": -0.02, "P2": -0.09, "P3": 0.01, "P4": -0.37, "P5": 0.01, "P6": -0.03, "P7": -0.1, "P8": -0.07, "P9": -0.02, "P10": 0.01, "P11": 0.02, "P12": -0.1, "P13": 0.01, "P14": -0.03, "P15": -0.1}, "mean_basin_volumes_Å3": {"Na": 10.4, "P": 22.2}}, "ground_state": {"method": "r²SCAN+rVV10", "program": "our DFT code", "energy_above_hull_meV_per_atom": 0, "magnetic_order": "none"}, "run_times": {"this_property": ["Our DFT code, r²SCAN+rVV10 single point with Bader charges (32 atoms, 72 k-points): 30 s on 16 vCPUs (AMD EPYC)."]}}